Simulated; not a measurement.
{"formula": "Nd2PmIn3Te6", "space_group": "C2/m", "property": "band gap", "method": {"name": "HSE06, without phonons or spin–orbit coupling", "program": "our DFT code", "known_error": "In our tests on six semiconductors with 4f electrons in the core, HSE06's gap was narrower than the measured one, mostly an edge of absorption, by 0.35 eV on average and by up to 0.6."}, "notes": ["Spin–orbit coupling, which is left out, may narrow or close this gap.", "In our tests on 257 tellurides, it took 0.2 eV off the gap in the median, and up to 0.6.", "Real 4f levels can lie within the gap, and absorb light below it.", "Coordinates of k are in the reciprocal axes of the conventional cell.", "The remaining notes are on the crystal's structure and ground state.", "Nd and Pm are calculated as trivalent, with their 4f electrons held in the core, so those moments and levels are left out. Their PAW files are pslibrary's, regenerated with an added f projector that was set by agreement with VASP.", "The ground state's values with spin–orbit coupling are our DFT code's without it, plus the changes that VASP finds in r²SCAN, since our DFT code can't add it with our PAW files that hold 4f electrons in the core."], "caution": "The crystal's structure or ground state is in some doubt; see the notes after the results.", "structure": {"cell": {"a": 7.743, "b": 13.411, "c": 8.428, "beta": 107.82}, "sites": [["Nd", "4g", 0, 0.3334, 0], ["Pm", "2a", 0, 0, 0], ["In", "2d", 0, 0.5, 0.5], ["In", "4h", 0, 0.167, 0.5], ["Te", "4i", 0.2551, 0, 0.7702], ["Te", "8j", 0.2422, 0.1659, 0.2292]], "relaxed_in": "r²SCAN+rVV10", "starting_structure": "a calculated one from the Alexandria database"}, "values": {"band_gap_eV": 0.12, "gap_type": "indirect", "valence_top_at": "zone-boundary point k = (0, 0, 0.5)", "conduction_bottom_at": "zone-boundary point k = (0.5, 0.5, −0.5)", "least_direct_gap_eV": 1.13, "least_direct_gap_at": "zone-boundary point k = (0, 0, 0.5)", "band_gap_with_spin_orbit_eV": null}, "ground_state": {"method": "r²SCAN+rVV10", "program": "our DFT code", "energy_above_hull_meV_per_atom": 41, "band_gap_eV": 0.0, "band_gap_with_spin_orbit_eV": 0.0, "magnetic_order_without_4f_moments": "none"}, "notes_on_the_results": {"notes": ["The gap with spin–orbit coupling isn't calculated, since our PAW files with 4f electrons in the core are only scalar-relativistic. The change that VASP finds in the ground state's gap can't stand in for it, since that gap is closed or may be inverted.", "The remaining notes are on the crystal's structure and ground state.", "The ground state's bands, in r²SCAN+rVV10, touch or overlap only slightly, and that functional can close a real gap."]}, "run_times": {"this_property": ["Our DFT code, HSE06 single point with band energies (12 atoms, 36 k-points, bands at 5 k-points): 2.7 min on 32 vCPUs (AMD EPYC)."]}}